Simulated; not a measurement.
{"formula": "La3RhSn2", "space_group": "Pnma", "property": "relaxed structure and formation energy", "method": {"name": "r²SCAN", "program": "dft", "known_error": "On alloys and other crystals with few anions or none in our tests, it missed measured formation enthalpies by 0.05 eV per atom and volumes by 1.5% on average. Its competing phases and elements may have used any of our builds. Put on one zero, their energies agreed within 0.13 meV per atom in nine of ten, but about one magnetic run in fifty ended in another state."}, "notes": ["The values with spin–orbit coupling rest on a further run, with no atom moved. All the others leave it out.", "The hull is built from a list of measured and predicted phases of these elements, in the same method. Most of those were relaxed by a learned potential and then loosely by DFT, which in a few left the potential's cell as it was.", "In our tests the cohesive energies of 22 transition metals missed by 0.4 eV per atom on average, and a compound carries its elements' errors in proportion.", "A label such as La1 counts that element's sites, in the structure's order.", "The formation energy is relative to double hcp La, fcc Rh and grey Sn.", "Our list of phases has no other structure of this formula, so none was compared.", "r²SCAN puts grey tin, the reference for Sn, about 0.1 eV per atom too far below white tin, the metal (against the real difference in Mehl et al., arXiv:2010.07168). So a metal's formation energy can be about 0.1 eV too high for each Sn atom, as our fit to measured intermetallics also finds, with a wide scatter. That changes its energy above the hull only where elemental Sn is a competing phase."], "caution": "Some of these results are doubtful; see the notes after them.", "values": {"formation_energy_eV_per_atom": -0.924, "energy_above_hull_meV_per_atom": 0, "cohesive_energy_eV_per_atom": 4.88, "band_gap_eV": 0.0, "states_at_fermi_level_per_eV_per_atom": 0.14, "unenhanced_sommerfeld_coefficient_mJ_per_K2_per_mol_of_atoms": 0.33, "density_g_per_cm3": 6.97, "volume_Å3_per_atom": 30.08, "magnetic_order": "none", "formation_energy_with_spin_orbit_eV_per_atom": -0.927, "band_gap_with_spin_orbit_eV": 0.0, "states_at_fermi_level_with_spin_orbit_per_eV_per_atom": 0.14, "dimensions_of_bonding": 3, "is_polar": false, "nearest_neighbours_Å": {"Rh–Sn": 2.85, "La–Rh": 2.86, "La–Sn": 3.22}, "neighbours": {"La1": "1 Rh at 2.86 Å and 5 Sn (2 at 3.24, 2 at 3.37 and 1 at 3.62 Å)", "La2": "2 Rh at 3.06 Å, 5 Sn at 3.33 to 3.65 Å and 5 La (1 at 3.52, 2 at 4.07 and 2 at 4.08 Å)", "La3": "5 Sn (1 at 3.22, 2 at 3.33 and 2 at 3.39 Å), 3 Rh (2 at 3.26 and 1 at 3.30 Å) and 5 La (1 at 3.52, 2 at 4.01 and 2 at 4.07 Å)", "Rh": "3 Sn at 2.85 Å and 6 La at 2.86 to 3.30 Å", "Sn1": "1 Rh at 2.85 Å and 8 La at 3.37 to 3.65 Å", "Sn2": "2 Rh at 2.85 Å (111° apart) and 7 La at 3.22 to 3.38 Å"}, "lowest_mixture_of_other_formulas": [{"formula": "La4Sn3", "space_group": "I-43d", "share_of_atoms": 0.467, "formation_energy_eV_per_atom": -0.931, "structure_is_by_analogy": true}, {"formula": "La3Rh2Sn2", "space_group": "Pbcm", "share_of_atoms": 0.467, "formation_energy_eV_per_atom": -0.928, "structure_is_by_analogy": true}, {"formula": "LaRh", "space_group": "P6_3/mmc", "share_of_atoms": 0.067, "formation_energy_eV_per_atom": -0.812, "structure_is_from": "Alexandria"}], "energy_above_that_mixture_meV_per_atom": -3}, "structure": {"cell": {"a": 12.971, "b": 4.693, "c": 11.86}, "sites": [["La", "4c", 0.0567, 0.25, 0.1256], ["La", "4c", 0.2385, 0.25, 0.7956], ["La", "4c", 0.3823, 0.25, 0.0477], ["Rh", "4c", 0.1209, 0.25, 0.3567], ["Sn", "4c", 0.3005, 0.25, 0.4953], ["Sn", "4c", 0.4949, 0.25, 0.8056]], "relaxed_in": "r²SCAN", "before_relaxation": {"source": "a calculated one from the Alexandria database", "space_group": "Pnma", "cell": {"a": 12.952, "b": 4.6, "c": 12.117}, "sites": [["La", "4c", 0.0528, 0.25, 0.1269], ["La", "4c", 0.2384, 0.25, 0.7944], ["La", "4c", 0.3818, 0.25, 0.0465], ["Rh", "4c", 0.1262, 0.25, 0.3635], ["Sn", "4c", 0.3052, 0.25, 0.4984], ["Sn", "4c", 0.4953, 0.25, 0.8066]]}}, "notes_on_the_results": {"notes": ["DFT reaches this structure both by itself and after a learned potential has taken the relaxation's first steps. No distortion of lower symmetry was looked for, except any that an order of spins or orbitals brings, so the crystal may be unstable against one.", "The states at the Fermi level are averaged over about 0.1 eV. Its bands overlap so little that this average may be what gives it most of them, so they and the Sommerfeld coefficient are only rough.", "No lower state came from starting with parallel spins.", "It has no gap, as the valence and conduction bands overlap, by at least 0.17 eV.", "With spin–orbit coupling it has no gap, as the valence and conduction bands overlap by at least 0.13 eV. Without it there is none, as they overlap by at least 0.17 eV. The two overlaps come from different k-points, so a change in them needn't all be the coupling's.", "Its bands, in r²SCAN, touch or overlap only slightly, and that functional can close a real gap."]}, "run_times": {"relaxation_and_ground_state": ["The learned potential PET-MAD, first guess at the structure, which DFT may not use (24 atoms): 11 s on 4 vCPUs (Intel Xeon).", "r²SCAN single point, 2 runs (24 atoms, 12 k-points, spin-polarised): 68 to 75 s each on 4 vCPUs (Intel Xeon).", "r²SCAN single point, 4 runs (24 atoms): from 9 s (60 k-points, light settings) to 21 s (126 k-points) on 16 vCPUs (AMD EPYC), summing to 70 s.", "r²SCAN relaxation, 3 runs (24 atoms): from 14 s (24 k-points, 5 steps) to 56 s (72 k-points, 9 steps) on 16 vCPUs (AMD EPYC), summing to 97 s.", "r²SCAN single point with band energies, 3 runs (24 atoms, 72 k-points): from 16 s (bands at 8 k-points) to 38 s (bands at 85 k-points) on 16 vCPUs (AMD EPYC), summing to 82 s.", "r²SCAN single point with density of states (24 atoms, 32 k-points, 256-point k-mesh for the density of states): 29 s on 16 vCPUs (AMD EPYC).", "r²SCAN+SOC single point with density of states (24 atoms, 32 k-points, 256-point k-mesh for the density of states): 2.0 min on 16 vCPUs (Intel Xeon).", "r²SCAN+SOC single point with band energies (24 atoms, 32 k-points, bands at 14 k-points): 1.7 min on 16 vCPUs (Intel Xeon).", "Together these used 2.4 vCPU-hours."]}}